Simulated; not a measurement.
{"formula": "Fe(H2PO4)2·2H2O", "space_group": "P2_1/c", "property": "lattice thermal conductivity", "of": {"temperature_K": 300}, "method": {"name": "the phonons' Boltzmann equation with three-phonon, four-phonon and isotope scattering but none by spins, and wave-like tunnelling between branches, on forces from r²SCAN+U+rVV10", "program": "The DFT code, phono3py 4.13 and FourPhonon 1.3, with our own scripts for the force constants", "known_error": "Our test against measurement left out runs that failed such a check."}, "notes": ["The crystal is taken as perfectly ordered, and any mixing of its elements on one kind of site, as in a solid solution, would usually lower the conductivity, and greatly if their masses differ widely.", "The forces are those of the antiferromagnetic state that was calculated, at 0 K. Heat that the spins carry is left out, and so is their scattering of phonons. That scattering would lower the lattice's part, above all where the spins are disordered. In our test at 300 K, MnF₂, MnO and MnTe, and NiO and Fe₂O₃ with a U, came out at 0.7 to 1.4 times their measured conductivities, but Cr₂O₃ at 3.4 times.", "An element's sites are numbered in the order in which the structure lists them.", "Wavevectors q are in the reciprocal axes of the conventional cell.", "The remaining notes are on the crystal's structure and ground state.", "In our tests on oxides, the gap in r²SCAN with a U missed measured ones by 0.5 eV on average, and was about as often too wide as too narrow.", "r²SCAN+U+rVV10 can choose the wrong magnetic order, or give one to a crystal that really has none."], "caution": "Some of these results are doubtful; see the notes after them.", "values": {"conductivity_W_per_m_K": null}, "structure": {"cell": {"a": 5.267, "b": 9.972, "c": 8.634, "beta": 124.17}, "sites": [["Fe", "2a", 0, 0, 0], ["H", "4e", 0.1207, 0.2226, 0.5043], ["H", "4e", 0.3978, 0.5757, 0.3321], ["H", "4e", 0.4067, 0.047, 0.7247], ["H", "4e", 0.4529, 0.61, 0.0988], ["P", "4e", 0.0938, 0.7157, 0.8419], ["O", "4e", 0.0248, 0.17, 0.8544], ["O", "4e", 0.1338, 0.6333, 0.369], ["O", "4e", 0.1386, 0.1675, 0.6092], ["O", "4e", 0.4063, 0.6422, 0.9761], ["O", "4e", 0.4799, 0.0357, 0.2114]], "relaxed_in": "r²SCAN+U+rVV10 (U = 2.5 eV on Fe)", "starting_structure": "a calculated one from the Materials Project"}, "ground_state": {"method": "r²SCAN+U+rVV10", "program": "dft", "energy_above_hull_meV_per_atom": 0, "magnetic_order": "antiferromagnetic"}, "notes_on_the_results": {"notes": ["The conductivity isn't settled, since much of the heat would pass by tunnelling between modes, which this method overestimates in a crystal of weakly bound layers, chains or molecules.", "The solution itself came to 1.52 W/(m K), as a mean over directions. That and the figures below may be far off, and count as no values. The force constants were fitted to the forces in 70 randomly displaced supercells, with Born charges found by perturbation theory with PBEsol+U, on the crystal as relaxed in that, with a U of 3.5 eV on Fe.", "By direction, the solution came to 1.34 W/(m K) along a, 1.41 along b and 2.09 along c, and its principal values are 1.06, 1.41 and 2.09. The lowest lies 3° from the normal to b and c. The lowest isn't settled, since much of it is tunnelling between modes, which this method overestimates across weakly bound layers or chains.", "The heat capacity is 2.28 MJ/(m³ K). In displacements as large as classical thermal motion's, the cubic forces are 16% of the harmonic ones. The strongest bonds set that figure, which says little of a loosely held atom. Over all the modes, most of which carry little heat, the phonons' widths are on average 7.8% of their frequencies, and would be 2.6% without four-phonon scattering. Four-phonon collisions make 41% of the scattering of those that carry the heat.", "Half of the heat is carried by phonons below 59 cm⁻¹, and nine tenths below 288, in a spectrum that reaches 3415 and whose widest gap runs from 1681 to 2720. Half is carried by free paths of over 4.8 nm, in modes that hold 0.92% of the heat capacity. Half is carried by phonons that are faster than 2.5 km/s, and half by those that live longer than 1.7 ps. These medians follow whichever modes still carry the heat, so more scattering can raise them.", "By frequency, in steps of 50 cm⁻¹ from zero, the shares of the heat are 35, 31, 8, 7, 5, 5, 3 and 1%, with 4% above 400. By branch, counted from the lowest at each wavevector, the first 6 carry 22, 23, 11, 4, 2 and 1%, and the other 120 together 37%.", "These are the 8 modes with the largest shares of the heat on this mesh of 105 wavevectors, each with its number of equivalent wavevectors, its frequency, speed and lifetime, and their joint share: branch 3 at q = (1/7, 0, −1/5), ×2, 57 cm⁻¹, 5.7 km/s, 3.2 ps, 4.3%; branch 3 at q = (0, 0, 1/5), ×2, 54 cm⁻¹, 5.7 km/s, 2.9 ps, 3.8%; branch 2 at q = (1/7, 0, −1/5), ×2, 31 cm⁻¹, 3.3 km/s, 8.4 ps, 3.8%; branch 2 at q = (0, 0, 1/5), ×2, 34 cm⁻¹, 3.4 km/s, 7.6 ps, 3.5%; branch 1 at q = (0, 1/3, 0), ×2, 34 cm⁻¹, 2.7 km/s, 8.2 ps, 3.5%; branch 1 at q = (0, 0, 1/5), ×2, 25 cm⁻¹, 2.7 km/s, 11 ps, 3.3%; branch 1 at q = (1/7, 0, −1/5), ×2, 29 cm⁻¹, 2.8 km/s, 9.7 ps, 3.3%; branch 2 at q = (1/7, 0, 0), ×2, 34 cm⁻¹, 2.8 km/s, 9.2 ps, 3.2%. The modes nearest Γ also stand for the longer waves that the mesh misses, so their shares, and those of the lowest frequencies, depend on the mesh. The four-phonon rates are sampled at random, so the lifetime and share of a mode that is scattered mostly that way can be far off.", "It would be 63% higher without four-phonon scattering, the same with one isotope of each element, and the same by relaxation times, which treat every collision as resisting the flow. Tunnelling between modes gives 46% of it, or 0.70 W/(m K), which is left out of the shares of the heat above. Our own correction for the longest sound waves, which phono3py's mesh samples poorly, gives 10% of the conductivity. In grains of 100 nm, whose walls scatter every phonon, it is 1.44 W/(m K), or 95% as much. That includes 0.70 W/(m K) of tunnelling, which was calculated again with the walls' scattering added to the modes' widths. Of the heat in those grains, tunnelling aside, half is carried below 66 cm⁻¹ and nine tenths below 302, and the lowest three branches carry 52%. Tunnelling isn't calculated again for the mean values without four-phonon scattering and with one isotope of each element, but is held at 0.70 W/(m K).", "By the fitted force constants, the lowest optical mode at Γ is 69 cm⁻¹, with 74% of its kinetic energy on O (31% on O4 and 23% on O3) and 24% on P; and the lowest mode of the waves that double the cell, at q = (0, 1/2, 0), is 47 cm⁻¹, moving the atoms mostly along a, with 62% of its kinetic energy on O (18% on O4 and 15% on O1), 22% on P and 14% on Fe. A mode can be low because its atoms are heavy, so these shares needn't show which atom is held most loosely.", "At 300 K its phonons are strongly damped. Heat then also shifts their frequencies, which is left out, and can change the value by a third or more. The widths and the four-phonon share may be too high, and the conductivity too low, since the crystal has stiff bonds, with phonons up to 3415 cm⁻¹, and where such bonds swing, as in a molecular ion, this method can overstate four-phonon scattering. Hydrogen's zero-point motion is large, and its effect on the force constants is left out. In our test, r²SCAN gave LiH 1.5 times its measured conductivity, and NaH 3 times a pressed pellet's.", "A separate calculation of its harmonic spectrum, by frozen waves, found no imaginary mode at its own wavevectors."]}, "run_times": {"this_property": ["Drawing of randomly displaced supercells: 6 s on 4 vCPUs (AMD EPYC).", "r²SCAN+U+rVV10 single point, 74 runs (spin-polarised): from 31 s (126 atoms, 3 k-points) to 2.6 min (210 atoms, 4 k-points) on 16 vCPUs, summing to 84 min.", "PBEsol+U single point, 2 runs (42 atoms, 36 k-points, spin-polarised): 13 s each on 16 vCPUs (AMD EPYC).", "PBEsol+U search for the lowest filling of the orbitals (42 atoms, 8 k-points, spin-polarised, light settings): 26 s on 4 vCPUs (AMD EPYC).", "PBEsol+U relaxation, 2 runs (42 atoms, spin-polarised): 37 s (108 k-points, 2 steps) and 44 s (36 k-points, 12 steps) on 16 vCPUs (AMD EPYC).", "PBEsol+U single point with band energies, 2 runs (42 atoms, 108 k-points, spin-polarised): 34 s (bands at 37 k-points) and 46 s (bands at 108 k-points) on 16 vCPUs (AMD EPYC).", "PBEsol+U DFPT permittivity and Born charges with their ground state (42 atoms, 36 k-points, further k-points of its own for the field's response, spin-polarised): 3.9 min on 16 vCPUs (AMD EPYC).", "phono3py and FourPhonon, phonon Boltzmann transport with three-phonon scattering and randomly sampled four-phonon processes, after a fit of force constants to given forces (42 atoms, 105 three-phonon q-points): 17 min on 16 vCPUs (Intel Xeon).", "Together these used 29 vCPU-hours."]}}